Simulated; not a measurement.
{"formula": "BaMg2Zn", "space_group": "Cmcm", "property": "electric field gradients and quadrupole couplings", "method": {"name": "r²SCAN", "program": "dft", "known_error": "In our tests on 74 crystals, 83 quadrupole couplings of various elements lay typically 10% from the measured ones, and within 25% four times in five, though small ones can be far off."}, "notes": ["The gradients are for atoms at rest. Vzz is the tensor's principal value of largest size. A coupling is the size of eQVzz/h, for the isotope's tabulated quadrupole moment Q (Stone, IAEA, INDC(NDS)-0833, 2021)."], "caution": "Some of these results are doubtful; see the notes after them.", "values": {"sites": {"Ba": {"Vzz_1e21_V_per_m2": 8.53, "asymmetry": 0.31, "isotope": "137Ba", "quadrupole_coupling_size_MHz": 48.7, "highest_NQR_line_MHz": 24.7}, "Mg": {"Vzz_1e21_V_per_m2": 1.02, "asymmetry": 0.41, "isotope": "25Mg", "quadrupole_coupling_size_MHz": 4.92, "highest_NQR_line_MHz": 1.43}, "Zn": {"Vzz_1e21_V_per_m2": 3.34, "asymmetry": 0.24, "Vzz_axis": "along b", "isotope": "67Zn", "quadrupole_coupling_size_MHz": 9.86, "highest_NQR_line_MHz": 2.92}}}, "structure": {"cell": {"a": 4.611, "b": 12.392, "c": 8.292}, "sites": [["Ba", "4c", 0, 0.0409, 0.25], ["Mg", "8f", 0, 0.3234, 0.0625], ["Zn", "4c", 0, 0.7637, 0.25]], "relaxed_in": "r²SCAN", "starting_structure": "a calculated one from the Open Quantum Materials Database"}, "ground_state": {"method": "r²SCAN", "program": "dft", "energy_above_hull_meV_per_atom": 4, "magnetic_order": "none"}, "notes_on_the_results": {"notes": ["At Ba and Mg, a coarser mesh of k-points may change the gradient by up to a quarter, or by 0.04 × 10²¹ V/m² where it is small."]}, "run_times": {"this_property": ["r²SCAN single point with electric field gradients, 2 runs (8 atoms): 12 s (800 k-points) and 17 s (1,800 k-points) on 16 vCPUs (AMD EPYC)."]}}